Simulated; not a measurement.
{"formula": "Gd3NbO7", "space_group": "Cmcm", "property": "band gap", "method": {"name": "HSE06, without phonons or spin–orbit coupling", "program": "dft"}, "notes": ["The least direct gap is taken within one spin.", "HSE06 with spin–orbit coupling isn't set up here for magnets.", "Coordinates of k are in the reciprocal axes of the conventional cell.", "The remaining notes are on the crystal's structure and ground state.", "A crystal with this formula and space group has been made, but this one began from another, predicted structure, and needn't have the same arrangement of atoms.", "r²SCAN can choose the wrong magnetic order, or give one to a crystal that really has none."], "caution": "The crystal's structure or ground state is in some doubt; see the notes after the results.", "values": {"band_gap_eV": 4.11, "gap_type": "between opposite spins", "valence_top_at": "zone-boundary point k = (1, 0, 0)", "conduction_bottom_at": "Γ", "least_direct_gap_eV": 4.23, "least_direct_gap_at": "zone-boundary point k = (1, 0, 0)", "band_gap_with_spin_orbit_eV": null}, "structure": {"cell": {"a": 10.696, "b": 7.357, "c": 7.545}, "sites": [["Gd", "4a", 0, 0, 0], ["Gd", "8g", 0.2278, 0.292, 0.25], ["Nb", "4b", 0, 0.5, 0], ["O", "4c", 0, 0.4233, 0.25], ["O", "8g", 0.1317, 0.0226, 0.25], ["O", "16h", 0.1281, 0.3093, 0.5361]], "relaxed_in": "r²SCAN", "starting_structure": "a calculated one from the Alexandria database"}, "ground_state": {"method": "r²SCAN", "program": "dft", "energy_above_hull_meV_per_atom": 16, "band_gap_eV": 2.95, "magnetic_order": "ferrimagnetic", "kind_of_order_is_decided_in_this_method": false}, "notes_on_the_results": {"notes": ["The valence top is in the majority spin, and the conduction bottom in the other.", "The remaining notes are on the crystal's structure and ground state.", "The crystal lies 16 meV per atom above another structure of this formula, one from the Materials Project in space group C222_1.", "The magnetic order is undecided, since the lowest states are too close to rank with confidence.", "The gap depends on the order: in r²SCAN and on the same k-points, another state, with opposed spins and no net moment, has a gap that is 0.24 eV wider."], "on_the_method": {"known_error": "In our tests on 35 oxides of early transition metals to which it gave over 4 eV, HSE06's gap was always wider than the measured one, mostly an edge of absorption, by 1.0 eV on average."}}, "run_times": {"this_property": ["HSE06 single point with band energies (22 atoms, 36 k-points, bands at 3 k-points, spin-polarised): 98 s on 16 vCPUs (AMD EPYC)."]}}